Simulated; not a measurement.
{"formula": "NaBiO2", "space_group": "C2/c", "property": "elastic stiffness", "method": {"name": "r²SCAN, from the stresses under strains of about 1% with the atoms relaxed, at 0 K", "program": "dft", "known_error": "In our tests of r²SCAN on semiconductors and insulators without moments, the bulk modulus was typically 6% from the measured one (167 crystals), and the shear modulus 4%, mostly too high (57)."}, "notes": ["The constants are the independent ones, in Voigt's notation, with x along a and y in the plane of a and b.", "The first three moduli are a polycrystal's, as Hill's means of Reuss's and Voigt's bounds, and they give the sound speeds and the Debye temperature. The hydrostatic bulk modulus is a single crystal's, in the limit of zero pressure. The minimum conductivity is Cahill's estimate of what vibrations alone would carry in the same solid fully disordered, at high temperature, and isn't the crystal's.", "An elastically stable crystal can still have unstable vibrations.", "The values leave out spin–orbit coupling.", "The remaining notes are on the crystal's structure and ground state.", "The gap in r²SCAN is typically 20 to 30% too narrow, by our tests."], "values": {"bulk_modulus_GPa": 47.7, "shear_modulus_GPa": 24.7, "young_modulus_GPa": 63.1, "poisson_ratio": 0.28, "elastically_stable": true, "elastic_constants_GPa": {"C11": 81.1, "C12": 20.7, "C13": 56.2, "C22": 53.5, "C23": 32.5, "C33": 128, "C44": 25.4, "C55": 47.0, "C66": 14.7, "C15": -7.1, "C25": 0.9, "C35": -9.2, "C46": 6.0}, "density_g_per_cm3": 7.07, "hydrostatic_bulk_modulus_GPa": 41.8, "bulk_modulus_bounds_GPa": [41.8, 53.5], "shear_modulus_bounds_GPa": [21.7, 27.7], "universal_anisotropy_index": 1.7, "bulk_over_shear_modulus": 1.93, "young_moduli_along_x_y_z_GPa": [55.3, 44.3, 82.1], "linear_compressibilities_along_x_y_z_per_TPa": [8.26, 15.2, 0.39], "longitudinal_sound_speed_km_per_s": 3.38, "transverse_sound_speed_km_per_s": 1.87, "mean_sound_speed_km_per_s": 2.08, "debye_temperature_K": 249, "minimum_lattice_thermal_conductivity_W_per_m_K": 0.64}, "structure": {"cell": {"a": 7.374, "b": 7.223, "c": 5.883, "beta": 127.64}, "sites": [["Na", "4e", 0, 0.1275, 0.25], ["Bi", "4e", 0, 0.6182, 0.25], ["O", "8f", 0.2114, 0.4237, 0.249]], "relaxed_in": "r²SCAN", "starting_structure": "a measured one from the Crystallography Open Database"}, "ground_state": {"method": "r²SCAN", "program": "dft", "energy_above_hull_meV_per_atom": 0, "magnetic_order": "none"}, "run_times": {"this_property": ["r²SCAN relaxation in a fixed cell for the elastic constants, 4 runs (8 atoms, 144 k-points): from 6 s (2 steps) to 33 s (6 steps) on 4 vCPUs, summing to 80 s.", "r²SCAN relaxation in a fixed cell for the elastic constants, 5 runs (8 atoms, 144 k-points): from 7 s (5 steps) to 13 s (6 steps) on 16 vCPUs (AMD EPYC), summing to 49 s.", "Together these used 18 vCPU-minutes."]}}